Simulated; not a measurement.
{"formula": "In2O3", "space_group": "Pnma", "property": "dielectric response", "method": {"name": "r²SCAN perturbation theory, at 0 K", "program": "dft", "known_error": "In our tests against measurements, in r²SCAN, electronic permittivities of main-group and closed-shell compounds were typically 4% too high (65 crystals)."}, "notes": ["In our tests on crystals that have gaps under 1.5 eV and no Pb or Bi, the electronic permittivity was up to 40% off.", "The indices and the reflectance, at normal incidence, hold well below the gap and above the vibrations, and the polarisability is by Clausius and Mossotti's relation. A single permittivity is a mean over directions, and the single index and the reflectance follow from the mean electronic permittivity. The principal indices are listed lowest first, and the birefringence is their spread.", "Tensors have x along a and y in the plane of a and b, and a Born tensor is that of the atom at its site's listed position, with a row for each direction of the field. An element's sites are numbered in the structure's order.", "The listed frequencies are harmonic, at Γ and transverse, with each degenerate set given once, and a negative one is imaginary. Stability away from Γ wasn't calculated.", "The remaining notes are on the crystal's structure and ground state.", "The gap of an oxide of Zn, Cd, In or tetravalent Sn in r²SCAN is often half the real one."], "caution": "Some of these results are doubtful; see the notes after them.", "values": {"static_permittivity": null, "electronic_permittivity": 5.47, "ionic_permittivity": null, "refractive_index": 2.34, "principal_refractive_indices": [2.323, 2.33, 2.366], "birefringence": 0.043, "reflectance_below_the_gap": 0.161, "electronic_polarisability_Å3_per_formula_unit": 8.47, "static_permittivity_tensor": null, "electronic_permittivity_tensor": [[5.6, 0, 0], [0, 5.4, 0], [0, 0, 5.43]], "born_charges_e": [{"site": "In1", "mean": 3.6, "tensor": [[3.5, 0, -0.07], [0, 3.8, 0], [-0.27, 0, 3.5]]}, {"site": "In2", "mean": 3.43, "tensor": [[3.46, 0, 0.06], [0, 3.25, 0], [0.09, 0, 3.58]]}, {"site": "O1", "mean": -2.27, "tensor": [[-2.57, 0, -0.12], [0, -2.1, 0], [-0.22, 0, -2.15]]}, {"site": "O2", "mean": -2.36, "tensor": [[-2.22, 0, 0.31], [0, -2.46, 0], [0.27, 0, -2.41]]}, {"site": "O3", "mean": -2.39, "tensor": [[-2.16, 0, -0.04], [0, -2.49, 0], [-0.05, 0, -2.53]]}], "infrared_active_frequencies_cm-1": [72, 80, 84, 114, 134, 153, 162, 176, 213, 215, 291, 297, 336, 382, 398, 426, 429, 491, 529, 574, 603, 620], "permittivity_that_each_adds": null, "other_optical_frequencies_cm-1": [-133, -126, 54, 67, 69, 100, 111, 114, 121, 142, 142, 173, 178, 200, 222, 249, 256, 284, 284, 298, 309, 322, 352, 380, 413, 455, 485, 488, 490, 516, 517, 518, 580, 590, 592], "highest_polar_longitudinal_frequency_cm-1": 649}, "measured": ["Measured on In2O3 (Ia-3): electronic permittivity 4.5.", "Measured on In2O3 (Ia-3): electronic permittivity 4.08 (single crystal).", "Measured on In2O3 (cubic bixbyite, Ia-3): highest zone-centre phonon 628 cm⁻¹ (powder, 300 K, Raman scattering).", "Measured on In2O3 (Ia-3): refractive index 1.958.", "Measured on In2O3 (cubic, Tl2O3 type, Ia-3): refractive index 2.08 (at 589.3 nm)."], "structure": {"cell": {"a": 5.733, "b": 3.162, "c": 13.083}, "sites": [["In", "4c", 0.2022, 0.25, 0.1863], ["In", "4c", 0.2607, 0.25, 0.9465], ["O", "4c", 0.0181, 0.25, 0.4078], ["O", "4c", 0.1505, 0.25, 0.7766], ["O", "4c", 0.3802, 0.25, 0.5669]], "relaxed_in": "r²SCAN", "starting_structure": "a calculated one from the Open Quantum Materials Database"}, "ground_state": {"method": "r²SCAN", "program": "dft", "energy_above_hull_meV_per_atom": 223, "magnetic_order": "none"}, "notes_on_the_results": {"notes": ["The least direct gap is only 0.93 eV in r²SCAN, whose gaps are usually too narrow, so the electronic permittivity and the figures that grow with it may be too large. In our tests r²SCAN's ε∞ was 7% above measurement in GaAs, but 29% in Cu₂O, whose band edge has d states.", "The static permittivity is too unsure to count as a result. A vibration at Γ is imaginary, at 133i cm⁻¹, so in r²SCAN the crystal would distort, unless zero-point motion or heat holds it. The ions' response holds only at a minimum. Moving the atoms along the vibration at 133i cm⁻¹ would lower the space group to P2_12_12_1. As calculated, the static permittivity would be 46.1 along a, 26.1 along b and 32.6 along c, with a mean of 34.9.", "The lowest optical vibration's kinetic energy is 62% In and 38% O, and the highest one's 97% O.", "By site, the lowest vibration's kinetic energy is 62% In1 and 30% O2.", "The structure's symmetry forbids piezoelectricity.", "The remaining notes are on the crystal's structure and ground state.", "The crystal lies 223 meV per atom above another structure of this formula, a measured one (COD 2310009) in space group Ia-3."]}, "run_times": {"this_property": ["r²SCAN DFPT Γ-point phonons, permittivity and Born charges with their ground state (20 atoms, 100 k-points, 448-point k-mesh for the density and further k-points of its own for the field's response): 4.6 min on 16 vCPUs (AMD EPYC)."]}}